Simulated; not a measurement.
{"material": "amorphous SiO₂/largely crystalline HfO₂ with an oxide layer of 75% Eu and 25% La", "family": "dipole layers between amorphous silica and largely crystalline hafnia", "design": {"dopant": "Eu", "codopant": "La", "share": 25}, "added_cations_1e14_per_cm2": {"Eu": 5.44, "La": 1.81}, "method": "Learned potentials made this structure. NEP89 quenched the two films, and PET-MAD relaxed them, and then, with every mass set to 25 u, melted the middle of the stack at 5000 K, held it at 3200 K for 4.5 ps, cooled it to 1400 K in 9 ps and then to 100 K, and relaxed it. r²SCAN in VASP at 420 eV (PAW, Γ point, dipole correction) then relaxed it for up to 12 steps, towards 0.12 eV/Å. Atoms tagged 0 stayed where the potentials put them, and those tagged 2 moved as one body. A threshold shift is the vacuum step of a blank, which is the same stack with a layer of HfO₂, less this stack's. The learned potential is poor for open 4f shells, so it melted Y in place of Eu, and only the DFT relaxation tells the two apart. There Eu is trivalent, with its 4f electrons held in the core, so their levels are left out of the gap. Our DFT code has no PAW file of Eu, Gd or Yb with 4f in the core, so VASP calculated these cells. The undoped ones are our DFT code's.", "check_against_measurements": "This method missed its check: for six elements, differences between mean shifts were 0.32 V off, where 0.25 was allowed and predicting no change gives 0.44. That supports a large change's direction, and not its size. The other quantities are unchecked. No measured shift was compared for Eu.", "limits": "There is no silicon channel, gate metal or fixed charge, and the layer was put at the interface by hand. The potentials have no explicit long-range electrostatics. PET-MAD's energies favour large dipoles more than r²SCAN's do, so it probably exaggerates differences between layers. The slab's free faces can set its gap. The melt's height is fixed by an assumed volume for each oxide, which the added thickness mostly repeats.", "note": "This is one small glass. Its step scatters from glass to glass by 0.6 to 1.2 V, depending on the layer, so only the mean of many is a prediction. A state's shares are of its weight inside VASP's PAW spheres, and another division would give other shares.", "zero_of_the_shifts": "The blank only adds HfO₂ to HfO₂, which should shift nothing, yet its vacuum step lies 0.26 ± 0.05 V from that of the stack with no layer, for an unknown cause. So the zero of these shifts is unsure by about that much, and those from the blank were mostly more negative than the measured ones.", "threshold_shift_of_all_cells_V": {"mean": -0.453, "standard_error": 0.068, "cells": 128, "mean_from_the_stack_with_no_layer": -0.188}, "r2SCAN": {"vacuum_step_hafnia_less_silica_eV": -1.965, "slab_gap_eV": 3.531, "highest_filled_state_shares": {"O": 0.92, "Si": 0.01, "Hf": 0.0, "La": 0.0, "Eu": 0.07}, "lowest_empty_state_shares": {"O": 0.14, "Si": 0.0, "Hf": 0.86, "La": 0.0, "Eu": 0.0}, "threshold_shift_V": 0.29, "largest_force_left_eV_per_angstrom": 0.329, "dopants": {"Eu": {"effective_coordination_number": 5.46, "oxygen_bond_angstrom": 2.304, "share_of_its_oxygens_on_Si": 0.35, "share_of_its_oxygens_on_Hf": 0.62}, "La": {"effective_coordination_number": 5.41, "oxygen_bond_angstrom": 2.4, "share_of_its_oxygens_on_Si": 0.54, "share_of_its_oxygens_on_Hf": 0.54}}, "Si_O_Si_bridges": 42, "oxygens_on_one_Si": 12, "O_O_bonds": 0}, "structure_from_the_learned_potentials": {"cell_angstrom": [10.5, 10.5, 30.0], "elements": "O O O Si O O O Si Si Si O O O O Si O O O O O O O O O O Si Si O O O Si Si O Si O O Si O O O Si Si Si O Si O O Si O O O O O O O O Si O Si O O Si Si O Si O Si Si O Si O O O Hf O O Hf O O Hf O O O Hf O O Hf Hf Hf O O Hf Hf O O O Hf Hf O O O O O O O Hf O Hf Hf Hf O O O O O O O Hf O O Hf O O Hf O Hf O O O Hf Hf O Hf O O O O O O O O Hf Hf O O O La Eu O Eu O Eu La O O O O O Eu O Eu Eu O O", "tags": "10011101101011011000001010011010111000100000101001110010001011000011011122122111111212222111221121222212211112121222111122112111111121211222212111111111111111111111", "positions_angstrom": [[7.344, 8.47, 12.439], [8.244, 7.063, 5.492], [1.873, 1.411, 7.312], [2.053, 4.522, 11.119], [1.678, 4.638, 12.696], [2.182, 6.023, 10.468], [1.326, 9.439, 7.581], [7.636, 4.677, 13.602], [10.226, 2.907, 9.876], [7.905, 9.722, 8.788], [6.01, 0.363, 12.462], [9.821, 8.393, 6.771], [7.765, 4.435, 12.0], [9.359, 4.242, 9.756], [4.308, 3.884, 6.701], [0.533, 10.267, 11.743], [5.908, 3.484, 10.317], [9.495, 9.501, 9.118], [7.973, 9.884, 5.577], [5.726, 4.216, 5.978], [7.394, 2.097, 5.845], [3.8, 10.243, 7.806], [8.561, 0.16, 12.467], [7.485, 3.846, 7.894], [7.278, 5.694, 9.718], [7.238, 3.66, 6.281], [0.405, 1.994, 7.061], [1.182, 3.451, 10.284], [5.515, 5.716, 11.795], [1.698, 5.361, 8.048], [4.786, 7.888, 15.56], [2.68, 9.256, 8.428], [3.542, 3.891, 10.939], [2.136, 10.001, 11.54], [9.696, 1.945, 11.027], [7.784, 0.582, 7.907], [1.443, 4.853, 6.517], [3.001, 4.612, 6.006], [2.891, 0.784, 12.082], [8.394, 4.509, 5.503], [8.338, 4.94, 8.752], [3.43, 1.327, 7.701], [1.965, 6.646, 8.987], [0.536, 7.417, 9.044], [7.188, 7.817, 13.889], [4.382, 4.26, 8.305], [8.896, 3.978, 14.335], [0.031, 8.687, 8.173], [7.431, 8.528, 7.749], [2.433, 9.603, 9.999], [4.73, 6.382, 16.102], [2.482, 8.684, 12.511], [0.649, 3.451, 6.424], [0.347, 5.81, 5.714], [7.165, 9.857, 10.213], [4.195, 2.248, 6.614], [9.213, 5.822, 6.029], [9.158, 5.789, 7.656], [6.573, 4.871, 10.952], [9.852, 1.128, 6.181], [5.575, 7.704, 14.144], [9.954, 0.886, 12.222], [8.248, 0.815, 6.353], [3.086, 7.684, 8.368], [8.273, 8.459, 6.334], [10.147, 2.132, 8.456], [2.008, 8.498, 14.036], [4.417, 3.34, 9.674], [3.798, 1.894, 9.173], [7.199, 10.003, 11.857], [3.253, 8.355, 15.155], [7.852, 6.311, 13.909], [9.153, 0.972, 22.232], [5.23, 9.809, 22.933], [1.517, 1.408, 15.997], [3.956, 2.666, 24.13], [5.429, 6.13, 22.62], [5.702, 9.467, 20.901], [9.551, 7.723, 21.694], [2.246, 4.236, 20.594], [8.578, 1.571, 19.574], [8.365, 9.048, 18.088], [3.424, 0.949, 18.037], [2.849, 7.692, 23.876], [1.355, 4.57, 18.783], [1.061, 4.342, 22.437], [5.323, 2.596, 22.59], [7.783, 0.93, 23.768], [0.392, 6.338, 22.42], [6.307, 7.49, 18.979], [6.091, 2.331, 20.376], [6.952, 0.418, 20.228], [2.609, 4.345, 23.739], [3.41, 9.647, 24.325], [8.911, 3.709, 21.814], [7.168, 7.002, 21.534], [10.491, 2.54, 22.697], [2.314, 0.856, 19.936], [6.028, 8.078, 23.422], [6.878, 5.917, 24.117], [3.815, 4.249, 22.094], [6.344, 4.315, 22.213], [1.301, 2.454, 20.98], [8.743, 9.45, 23.73], [1.155, 8.287, 22.967], [1.632, 8.04, 19.281], [7.124, 1.247, 15.577], [7.123, 10.114, 16.677], [8.002, 3.6, 19.704], [8.004, 7.551, 23.291], [8.55, 9.637, 20.489], [9.152, 2.599, 24.249], [3.052, 9.396, 20.049], [1.478, 2.675, 24.302], [1.58, 6.101, 24.181], [1.133, 0.683, 22.761], [6.263, 4.04, 14.133], [8.208, 7.589, 19.772], [9.122, 3.538, 17.983], [4.764, 5.978, 20.511], [10.24, 9.78, 22.168], [3.883, 7.719, 22.218], [8.63, 5.55, 19.48], [5.052, 2.384, 18.54], [6.167, 10.486, 24.508], [2.736, 10.372, 16.35], [9.302, 0.375, 16.828], [0.621, 9.853, 20.272], [0.881, 1.351, 18.657], [4.615, 7.924, 20.132], [10.106, 5.273, 17.962], [1.015, 7.264, 14.293], [7.915, 4.243, 23.615], [6.419, 3.962, 18.526], [6.446, 0.868, 22.203], [1.596, 6.306, 20.777], [3.798, 3.137, 13.976], [6.677, 2.682, 24.098], [9.308, 5.975, 23.627], [3.833, 0.87, 22.254], [4.034, 5.958, 24.139], [9.746, 0.143, 18.821], [2.708, 1.066, 23.901], [0.626, 3.928, 16.045], [5.336, 9.087, 16.488], [4.101, 3.732, 17.399], [4.266, 5.227, 13.572], [2.059, 2.954, 17.4], [7.807, 8.714, 15.136], [0.188, 5.243, 14.404], [1.316, 9.784, 14.731], [5.569, 1.757, 14.033], [10.082, 8.483, 16.114], [3.91, 0.64, 14.998], [6.232, 0.621, 18.326], [10.271, 7.303, 18.79], [10.408, 1.648, 13.595], [3.341, 7.217, 18.647], [2.204, 1.745, 13.833], [1.389, 9.166, 17.59], [5.053, 5.666, 18.117], [9.521, 2.227, 15.649], [9.813, 6.238, 16.265], [3.44, 2.715, 19.783]]}, "structure_after_r2SCAN": {"cell_angstrom": [10.5, 10.5, 30.0], "elements": "O O O Si O O O Si Si Si O O O O Si O O O O O O O O O O Si Si O O O Si Si O Si O O Si O O O Si Si Si O Si O O Si O O O O O O O O Si O Si O O Si Si O Si O Si Si O Si O O O Hf O O Hf O O Hf O O O Hf O O Hf Hf Hf O O Hf Hf O O O Hf Hf O O O O O O O Hf O Hf Hf Hf O O O O O O O Hf O O Hf O O Hf O Hf O O O Hf Hf O Hf O O O O O O O O Hf Hf O O O La Eu O Eu O Eu La O O O O O Eu O Eu Eu O O", "tags": "10011101101011011000001010011010111000100000101001110010001011000011011122122111111212222111221121222212211112121222111122112111111121211222212111111111111111111111", "positions_angstrom": [[7.405, 8.312, 12.31], [8.244, 7.063, 5.492], [1.873, 1.411, 7.312], [2.042, 4.455, 11.041], [1.626, 4.503, 12.6], [2.16, 5.976, 10.451], [1.326, 9.439, 7.581], [7.522, 4.576, 13.589], [10.195, 2.904, 9.855], [7.905, 9.722, 8.788], [6.2, 0.246, 12.533], [9.821, 8.393, 6.771], [7.713, 4.306, 11.997], [9.396, 4.28, 9.75], [4.308, 3.884, 6.701], [0.845, 10.634, 11.806], [5.92, 3.44, 10.285], [9.495, 9.501, 9.118], [7.973, 9.884, 5.577], [5.726, 4.216, 5.978], [7.394, 2.097, 5.845], [3.8, 10.243, 7.806], [8.766, -0.093, 12.328], [7.485, 3.846, 7.894], [7.283, 5.673, 9.735], [7.238, 3.66, 6.281], [0.405, 1.994, 7.061], [1.198, 3.353, 10.226], [5.507, 5.678, 11.771], [1.698, 5.361, 8.048], [4.778, 7.788, 15.419], [2.68, 9.256, 8.428], [3.548, 3.863, 10.918], [2.358, 10.029, 11.533], [9.576, 1.961, 10.981], [7.784, 0.582, 7.907], [1.443, 4.853, 6.517], [3.001, 4.612, 6.006], [3.324, 0.648, 12.11], [8.394, 4.509, 5.503], [8.338, 4.94, 8.752], [3.43, 1.327, 7.701], [1.965, 6.646, 8.987], [0.536, 7.417, 9.044], [7.189, 7.7, 13.769], [4.382, 4.26, 8.305], [8.706, 3.843, 14.386], [0.031, 8.687, 8.173], [7.431, 8.528, 7.749], [2.457, 9.626, 9.984], [4.633, 6.261, 15.891], [2.46, 8.622, 12.421], [0.649, 3.451, 6.424], [0.347, 5.81, 5.714], [7.147, 9.827, 10.189], [4.195, 2.248, 6.614], [9.213, 5.822, 6.029], [9.158, 5.789, 7.656], [6.562, 4.827, 10.939], [9.852, 1.128, 6.181], [5.572, 7.631, 14.002], [9.965, 0.942, 12.17], [8.248, 0.815, 6.353], [3.086, 7.684, 8.368], [8.273, 8.459, 6.334], [10.147, 2.132, 8.456], [2.005, 8.379, 13.943], [4.433, 3.324, 9.653], [3.798, 1.894, 9.173], [7.307, 9.876, 11.819], [3.273, 8.338, 15.03], [7.835, 6.195, 13.836], [9.221, 0.726, 22.009], [5.298, 9.563, 22.71], [1.389, 1.299, 15.848], [4.024, 2.42, 23.907], [5.497, 5.883, 22.397], [5.771, 9.213, 20.701], [9.617, 7.48, 21.479], [2.311, 4.015, 20.396], [8.592, 1.353, 19.389], [8.402, 8.793, 17.934], [3.433, 0.717, 17.883], [2.917, 7.446, 23.654], [1.376, 4.396, 18.646], [1.129, 4.096, 22.214], [5.391, 2.35, 22.367], [7.851, 0.683, 23.545], [0.46, 6.092, 22.197], [6.382, 7.267, 18.798], [5.991, 2.025, 20.212], [6.99, 0.18, 20.043], [2.677, 4.099, 23.517], [3.478, 9.4, 24.102], [8.989, 3.468, 21.593], [7.229, 6.751, 21.317], [10.559, 2.294, 22.474], [2.35, 0.637, 19.726], [6.096, 7.831, 23.199], [6.946, 5.671, 23.894], [3.883, 4.003, 21.872], [6.412, 4.069, 21.99], [1.393, 2.214, 20.793], [8.811, 9.204, 23.508], [1.223, 8.041, 22.744], [1.705, 7.828, 19.096], [7.095, 1.138, 15.563], [7.176, 9.928, 16.535], [8.114, 3.387, 19.501], [8.072, 7.305, 23.069], [8.618, 9.407, 20.298], [9.22, 2.353, 24.027], [3.116, 9.176, 19.862], [1.546, 2.429, 24.079], [1.648, 5.854, 23.958], [1.201, 0.437, 22.539], [6.108, 4.024, 14.1], [8.273, 7.352, 19.573], [9.204, 3.312, 17.799], [4.819, 5.745, 20.289], [10.308, 9.533, 21.946], [3.951, 7.473, 21.996], [8.689, 5.333, 19.253], [5.111, 2.116, 18.348], [6.235, 10.24, 24.285], [2.605, 10.272, 16.217], [9.284, 0.122, 16.709], [0.686, 9.625, 20.082], [0.898, 1.126, 18.484], [4.669, 7.698, 19.92], [10.165, 5.08, 17.707], [1.136, 7.059, 14.21], [7.983, 3.997, 23.392], [6.513, 3.657, 18.392], [6.514, 0.622, 21.98], [1.69, 6.102, 20.604], [3.643, 3.132, 14.05], [6.745, 2.436, 23.875], [9.376, 5.729, 23.405], [3.901, 0.624, 22.031], [4.102, 5.711, 23.916], [9.787, -0.08, 18.67], [2.776, 0.819, 23.678], [0.623, 3.963, 15.988], [5.41, 8.895, 16.382], [4.296, 3.445, 17.114], [4.136, 5.186, 13.483], [2.162, 2.857, 17.195], [7.829, 8.605, 14.987], [0.052, 5.102, 14.208], [1.234, 9.625, 14.622], [5.502, 1.692, 13.993], [10.074, 8.281, 16.031], [3.845, 0.577, 14.979], [6.262, 0.372, 18.173], [10.385, 7.058, 18.553], [10.296, 1.764, 13.531], [3.396, 7.015, 18.446], [2.124, 1.682, 13.644], [1.409, 8.993, 17.456], [5.175, 5.434, 17.892], [9.44, 2.098, 15.669], [9.644, 6.096, 16.106], [3.436, 2.564, 19.479]]}, "run_times": ["melt and quench of 2 cells with the learned potential PET-MAD, 64 runs (164 atoms): 1,841 to 7,386 s each on 4 vCPUs (AMD EPYC, Intel Xeon).", "r²SCAN relaxation in VASP, 128 runs (164 atoms): 1,684 to 7,032 s each on 16 vCPUs (AMD EPYC, Intel Xeon).", "HSE06 single point in VASP, 4 runs (164 atoms): 1,469 to 5,395 s each on 16 vCPUs (AMD EPYC, Intel Xeon)."]}